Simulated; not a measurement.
{"material": "amorphous Si₇₇N₁₈C₅ at 2.630 g/cm³", "nominal_atomic_percent": {"C": 5.0, "N": 18.0, "Si": 77.0}, "how_its_cells_were_made": "Learned potentials (NEPs) cooled 6 melts of about 100 atoms (starting temperature 2700 to 3300 K) at 6 to 7.3 K/ps, at the stated density. Of several coolings of each, the amorphous one of lowest energy was annealed by the learned potential PET-MAD. The amorphous ones were 6 from NEP89. VASP, in r²SCAN+rVV10 without spin, then relaxed each glass's atoms at 0 K. Springs hindered gas molecules from forming while it was hot. The density is an input. So fast a quench leaves far more dangling bonds than a real film has, and the composition may really crystallise or unmix.", "cells": 6, "density": {"method": "It's an input.", "g_per_cm3": 2.63}, "pressure": {"method": "The static pressure at that density, in r²SCAN+rVV10 by our DFT code.", "known_error": "It was within 1.5 GPa of VASP's in 19 films. It depends on the quench, and isn't a prediction of a deposited film's stress.", "gpa": 1.5}, "thermal_conductivity": {"method": "Calculated by the harmonic theory of Allen and Feldman, in r²SCAN+rVV10 without spin, by our plane-wave PAW DFT code. That relaxed each cell's atoms again at its volume, to 0.003 eV/Å, and found its force constants by perturbation theory, at 500 eV and the k-point (¼, ¼, ¼). They were interpolated to 4×4×4 wavevectors, with the long-ranged forces of the Born charges. Those forces are left out in cells 1, 2, 3, 4 and 5, where the filled and empty levels at that k-point, which may be a defect's, lie within 0.5 eV, and the levels there are smeared by 0.05 eV. A mode's diffusivity sums its couplings to the others by the heat flux, and we gave that sum's delta function a Gaussian's standard deviation of 1.2 to 1.3 meV, which is four spacings of the lower half of the modes. The modes have Bose–Einstein statistics, and the structure is frozen at every temperature. Anharmonicity, the long free paths of sound waves, any electrons' heat and a film's interfaces are left out.", "known_error": "It failed its check, and can read far too low. For 17 films of silicon nitride, silicon and carbon at room temperature, it gave a median 0.7 of the measured value, and 0.4 to 1.0 for eight in ten. It told them apart no better than one constant does. Hydrogenated silicon came out at a third of the measured value, and a bulk diamond-like carbon at under a tenth. Three carbon films read 0.8 to 1.5 at room temperature, and 0.4 to 0.9 at 100 K.", "numerical_tests": "In tests on ten networks' cells, more k-points moved the value at 300 K by 1% or less, and the Born charges' forces by up to 3%. Twice the atoms raised silicon's by 11%. VASP's force constants, with our own sum, agreed within about 1% in one cell.", "cautions": ["Some of these results are doubtful; see the notes after them."], "at_300_k_w_per_m_k": 0.832, "its_standard_error_over_the_cells": 0.02, "by_cell_at_300_k_w_per_m_k": {"1": 0.82, "2": 0.81, "3": 0.838, "4": 0.781, "5": 0.895, "6": 0.85}, "thermal_diffusivity_at_300_k_mm2_per_s": 0.439, "by_temperature_w_per_m_k": {"100 K": 0.442, "150 K": 0.616, "200 K": 0.723, "250 K": 0.789, "300 K": 0.832, "400 K": 0.882, "500 K": 0.908, "600 K": 0.923}, "notes_on_the_results": {"cautions": ["In cells 2, 3, 4, 5 and 6, halving or doubling the Gaussian changes the value at 100 K by 13 to 15%."]}}, "minimum_thermal_conductivity": {"method": "Cahill and Pohl's formula, for comparison, with the speeds of sound from Voigt's averages of VASP's r²SCAN+rVV10 elastic constants. For those a learned potential proposed how the ions follow a strain.", "known_error": "For 17 films, the value at 300 K was a median 0.75 of the measured one, and 0.55 to 1.5 for eight in ten. It told them apart no better than one constant does.", "longitudinal_and_transverse_speeds_km_per_s": [8.39, 4.73], "at_300_k_w_per_m_k": 1.2, "at_high_temperature_w_per_m_k": 1.6}, "thermodynamics": {"method": "Our harmonic sums over the same r²SCAN+rVV10 modes of our DFT code, at constant volume.", "known_error": "They weren't checked against measurements. They leave out anharmonicity, expansion, the glass transition and the configurational entropy.", "heat_capacity_j_per_g_k": {"100 K": 0.257, "150 K": 0.421, "200 K": 0.551, "250 K": 0.649, "300 K": 0.722, "400 K": 0.818, "500 K": 0.875, "600 K": 0.911}, "vibrational_entropy_at_300_k_j_per_k_and_mole_of_atoms": 16.7, "zero_point_energy_mev_per_atom": 77.3}, "vibrations": {"method": "Our sums over the same harmonic r²SCAN+rVV10 modes and Allen–Feldman diffusivities of our DFT code, with the cells pooled. A participation ratio is 1 where all atoms share a mode's energy equally.", "known_error": "They weren't checked against measurements. In four cells of various glasses, VASP's wavenumbers agreed within about 5 cm⁻¹ (root mean square). So small a cell describes the lowest band poorly, and overstates a localised mode's participation ratio.", "columns": ["per cent of the modes", "their mean diffusivity in mm²/s", "per cent of the conductivity at 300 K", "their mean participation ratio at Γ", "per cent of the infrared intensity at Γ, by the Born charges of cell 6"], "by_wavenumber_per_cm": {"0 to 100": [3.3, 1.452, 14.9, 0.29, 0.1], "100 to 200": [18.9, 0.594, 34.2, 0.45, 1.4], "200 to 300": [14.0, 0.591, 23.4, 0.49, 2.0], "300 to 400": [16.7, 0.392, 16.6, 0.45, 4.0], "400 to 500": [18.5, 0.195, 8.0, 0.36, 6.2], "500 to 600": [10.0, 0.108, 2.0, 0.2, 4.5], "600 to 700": [3.6, 0.061, 0.3, 0.13, 4.2], "700 to 800": [4.1, 0.028, 0.1, 0.06, 18.3], "800 to 900": [5.6, 0.038, 0.2, 0.07, 32.9], "900 to 1000": [4.1, 0.044, 0.1, 0.08, 22.2], "1000 to 1100": [1.1, 0.013, 0.0, 0.05, 3.7], "1100 to 1200": [0.1, 0.0, 0.0, 0.02, 0.6], "1400 to 1500": [0.1, 0.0, 0.0, 0.02, 0.0]}}, "run_times": ["r²SCAN+rVV10 relaxation, perturbation theory and Allen–Feldman sums in our DFT code, 5 runs (100 atoms): 517 to 733 s each on 16 vCPUs (AMD EPYC).", "r²SCAN+rVV10 relaxation, perturbation theory with a field and Allen–Feldman sums in our DFT code (100 atoms): 769 s on 16 vCPUs (AMD EPYC)."]}